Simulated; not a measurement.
{"formula": "MnPd7Sb2As2", "space_group": "I4/mmm", "property": "orbital make-up of the electronic states", "method": {"name": "r²SCAN, with Löwdin's projections of the states", "program": "our DFT code", "known_error": "In our tests on 61 crystals, our DFT code and VASP agreed within 0.05 eV on a centre and 1 point on a share nine times in ten, but another choice of orbitals often changes a share by 10 to 60% of itself, and typically moves a centre by 0.1 eV, or by 0.3 for an early metal's d and 0.7 for a metal's p."}, "notes": ["Our DFT code projects the states on free atoms' orbitals, made orthogonal by Löwdin's method, and our own script averages over energy, so counts and shares are approximate.", "A shell's centre is the mean energy of the middle 80% of its filled states, over all its element's atoms, and its marks are the means around their 10% and 90% points. Its count includes its share of the bonds, so a formally empty shell has one too.", "Energies are from the Fermi level, and states are counted down to −12 eV, or −17 for Sb 5s, Sb 5p, As 4s and As 4p. A shell may have gaps between its marks, so its centre is a mean and needn't be a level. Weight in a distant band can pull a mark far out, and the centre too.", "Densities of states are of both spins, and are converged to about 5%, except beside narrow peaks and in dips. Those at the Fermi level are averaged over about 0.1 eV, so beside a steep edge they take in its tail.", "The rest of the states lies in shells that aren't named, such as most elements' outer s, or in no orbital, as between the atoms. Most metals' empty p shells aren't projected on, so their neighbours' counts and shares take in part of that weight.", "These states are calculated without spin–orbit coupling, which would split Sb 5p.", "The remaining notes are on the crystal's structure and ground state.", "r²SCAN can give a metal moments that are too large, or that the real one lacks, and can choose the wrong order."], "values": {"filled_shells": {"Mn 3d": {"electrons_per_atom": 5.4, "centre_eV": -2.97, "lower_mark_eV": -4.7, "upper_mark_eV": -1.2}, "Pd 4d": {"electrons_per_atom": 9.3, "centre_eV": -3.28, "lower_mark_eV": -5.2, "upper_mark_eV": -1.5}, "Sb 5s": {"electrons_per_atom": 1.7, "centre_eV": -9.24, "lower_mark_eV": -11.0, "upper_mark_eV": -2.9}, "Sb 5p": {"electrons_per_atom": 3.1, "centre_eV": -3.24, "lower_mark_eV": -5.9, "upper_mark_eV": -0.7}, "As 4s": {"electrons_per_atom": 1.7, "centre_eV": -11.36, "lower_mark_eV": -12.3, "upper_mark_eV": -4.2}, "As 4p": {"electrons_per_atom": 3.4, "centre_eV": -3.74, "lower_mark_eV": -5.8, "upper_mark_eV": -0.7}}, "states_at_the_fermi_level_per_eV_per_atom": 0.38, "mean_states_per_eV_per_atom_in_ranges_from_the_fermi_level": {"−1.5 to 0 eV": 0.66, "−0.3 to 0 eV": 0.38, "0 to 0.3 eV": 0.38, "0 to 1.5 eV": 0.4}, "shares_at_the_fermi_level_percent": {"Pd 4d": 32, "Sb 5p": 21, "As 4p": 21, "Mn 3d": 4, "Sb 5s": 3, "As 4s": 1, "the rest": 18}, "states_at_the_fermi_level_per_eV_per_atom_of_its_element": {"Mn 3d": 0.18, "Pd 4d": 0.21, "Sb 5s": 0.063, "Sb 5p": 0.48, "As 4s": 0.029, "As 4p": 0.48}}, "structure": {"cell": {"a": 3.882, "c": 30.097}, "sites": [["Mn", "2a", 0, 0, 0], ["Pd", "2b", 0, 0, 0.5], ["Pd", "4e", 0, 0, 0.3022], ["Pd", "8g", 0, 0.5, 0.0666], ["Sb", "4e", 0, 0, 0.2131], ["As", "4e", 0, 0, 0.3842]], "relaxed_in": "r²SCAN", "starting_structure": "a calculated one from the Alexandria database"}, "ground_state": {"method": "r²SCAN", "program": "our DFT code", "energy_above_hull_meV_per_atom": 79, "magnetic_order": "ferromagnetic"}, "notes_on_the_results": {"notes": ["Within 1.5 eV of the Fermi level the density of states, per eV and atom and averaged over about 0.1 eV, is highest (1.44) at the lower end of that range. Within 1.5 eV of the Fermi level it is lowest (0.34) at +0.30 eV."]}, "run_times": {"this_property": ["Our DFT code, r²SCAN single point with density of states (12 atoms, 9×9×9 k-mesh, 17×17×17 k-mesh for the density of states, spin-polarised): 1.8 min on 16 vCPUs (AMD EPYC)."]}}